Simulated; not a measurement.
{"formula": "Na2CeNdSe4", "space_group": "P2/m", "property": "band gap", "method": {"name": "HSE06, without phonons or spin–orbit coupling", "program": "our DFT code", "known_error": "We have no test on such magnets, and in our tests on 44 magnetic insulators of 3d metals HSE06 missed the measured gap by 0.7 eV on average."}, "notes": ["Real 4f levels can lie within the gap, and absorb light below it.", "Coordinates of k are in the reciprocal axes of the conventional cell.", "The remaining notes are on the crystal's structure and ground state.", "Nd is calculated as trivalent, with its 4f electrons held in the core, so their moment and levels are left out. Its PAW file is pslibrary's, regenerated with an added f projector that was set by agreement with VASP.", "r²SCAN leaves the 4f electron of trivalent Ce at the Fermi level, which can make an insulator a metal. A partly filled 4f shell has several states in r²SCAN, and a calculation can end in one that is up to 0.1 eV per atom above the lowest.", "r²SCAN+rVV10 can choose the wrong magnetic order, or give one to a crystal that really has none."], "caution": "The crystal's structure or ground state is in some doubt; see the notes after the results.", "values": {"band_gap_eV": 2.66, "gap_type": "direct", "valence_top_at": "Γ", "conduction_bottom_at": "Γ", "least_direct_gap_eV": 2.66}, "structure": {"cell": {"a": 7.29, "b": 4.274, "c": 7.403, "beta": 109.77}, "sites": [["Na", "1a", 0, 0, 0], ["Na", "1f", 0, 0.5, 0.5], ["Ce", "1e", 0.5, 0.5, 0], ["Nd", "1g", 0.5, 0, 0.5], ["Se", "2m", 0.2595, 0, 0.7518], ["Se", "2n", 0.2597, 0.5, 0.2545]], "relaxed_in": "r²SCAN+rVV10", "starting_structure": "a calculated one from the Alexandria database"}, "ground_state": {"method": "r²SCAN+rVV10", "program": "our DFT code", "energy_above_hull_meV_per_atom": 0, "band_gap_eV": 0.75, "magnetic_order_without_the_4f_moments_of_Nd": "ferromagnetic", "kind_of_order_is_decided_in_this_method": false}, "notes_on_the_results": {"notes": ["Both edges belong to the majority spin.", "The conduction bands are as low at the zone-boundary point k = (0.5, 0.5, −0.5), to within 0.01 eV.", "The remaining notes are on the crystal's structure and ground state.", "The magnetic order is undecided, since the lowest states are too close to rank with confidence.", "The magnetic order is in doubt, since the runs that ranked the orders may have filled the orbitals differently."]}, "run_times": {"this_property": ["Our DFT code, HSE06 single point with band energies, with its SCF unconverged (8 atoms, 45 k-points, bands at 8 k-points, spin-polarised): 71 s on 16 vCPUs (Intel Xeon).", "Our DFT code, HSE06 single point with band energies (8 atoms, 45 k-points, bands at 8 k-points, spin-polarised): 6.0 min on 16 vCPUs (Intel Xeon).", "Together these used 1.9 vCPU-hours."]}}